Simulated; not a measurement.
{"material": "amorphous GeTe₆", "nominal_atomic_percent": {"Ge": 14.29, "Te": 85.71}, "how_its_cells_were_made": "A learned potential (a NEP) cooled 6 melts of about 98 atoms (starting temperature 1200 K) at 0.7 K/ps, under 0.3 GPa, and another, PET-MAD, annealed them. VASP, in r²SCAN+rVV10 without spin, then relaxed each glass's atoms and volume at 0 K. The melts were cooled under a load, which was chosen to bring six trial glasses near their measured densities. So fast a quench leaves more disorder than a real glass has, and the composition may really crystallise or unmix.", "cell": "Number 4 of 6. One cell's values scatter about the glass's.", "atoms_in_the_cell": {"Ge": 14, "Te": 84}, "structure": {"method": "A learned potential's quench, last relaxed in r²SCAN+rVV10 by our DFT code.", "cubic_cell_side_angstrom": 15.167, "positions_angstrom": {"Ge": [[12.18, 8.78, 2.82], [5.62, 7.35, 12.52], [9.39, 0.08, 10.9], [3.02, 8.81, 10.13], [9.84, 0.57, 6.77], [11.48, 14.74, 12.3], [3.9, 10.17, 2.42], [11.08, 8.18, 8.28], [14.78, 5.99, 11.41], [8.21, 8.1, 9.85], [0.79, 4.46, 13.1], [2.68, 12.14, 3.5], [10.55, 11.39, 9.15], [5.89, 7.42, 4.39]], "Te": [[14.26, 2.4, 13.29], [1.75, 7.52, 4.0], [8.99, 9.74, 14.05], [11.12, 11.62, 14.73], [14.26, 8.09, 14.42], [3.85, 12.59, 11.68], [10.82, 7.74, 14.12], [5.0, 3.51, 4.74], [9.04, 4.13, 6.27], [7.74, 1.43, 12.46], [11.08, 13.46, 7.19], [5.05, 7.9, 14.94], [2.35, 13.04, 14.72], [2.77, 0.91, 13.68], [6.55, 13.68, 8.35], [12.35, 12.52, 10.94], [8.62, 8.69, 7.33], [1.88, 7.82, 14.77], [12.63, 10.1, 7.62], [11.2, 0.87, 0.95], [7.74, 2.94, 4.1], [8.03, 14.84, 5.04], [13.56, 11.73, 4.1], [3.34, 9.42, 6.31], [13.13, 2.6, 2.13], [7.63, 5.71, 12.69], [8.72, 3.19, 1.05], [0.89, 8.56, 8.65], [0.66, 2.7, 9.96], [1.79, 5.09, 0.4], [4.75, 15.13, 2.54], [14.98, 5.97, 2.56], [1.0, 11.0, 5.26], [12.81, 4.25, 14.97], [11.64, 13.87, 2.74], [11.19, 5.9, 5.18], [0.89, 13.3, 1.96], [13.44, 13.82, 14.95], [9.8, 2.95, 13.61], [4.56, 0.13, 10.0], [13.94, 10.39, 1.69], [0.92, 1.88, 5.83], [8.1, 7.0, 2.95], [5.58, 1.73, 6.79], [3.15, 2.2, 2.7], [11.28, 2.2, 5.32], [4.07, 6.4, 2.83], [7.97, 13.03, 10.59], [14.99, 12.96, 7.33], [11.14, 6.69, 1.51], [2.38, 14.55, 8.27], [3.88, 13.99, 4.93], [2.7, 10.13, 12.41], [8.43, 12.35, 6.29], [12.21, 5.43, 11.28], [13.27, 0.3, 4.36], [5.69, 11.37, 0.73], [6.5, 9.56, 11.27], [9.06, 1.79, 8.92], [3.07, 3.42, 12.29], [3.44, 5.59, 7.6], [4.16, 2.92, 8.88], [8.16, 10.24, 2.49], [9.55, 13.79, 13.96], [7.81, 5.53, 9.95], [11.81, 5.69, 7.89], [0.58, 5.52, 9.05], [10.33, 10.02, 4.28], [4.97, 9.84, 8.73], [0.04, 12.89, 13.08], [5.61, 10.08, 4.6], [3.68, 6.43, 11.02], [6.94, 5.54, 0.85], [6.06, 6.22, 6.74], [14.09, 2.23, 7.77], [1.61, 4.57, 5.5], [13.28, 14.62, 9.06], [10.54, 8.8, 10.81], [1.69, 12.29, 9.7], [1.05, 1.77, 0.52], [14.59, 8.57, 11.67], [12.06, 2.7, 11.08], [13.6, 7.55, 4.69], [7.46, 13.01, 2.11]]}}, "density": {"method": "The volume that VASP's r²SCAN+rVV10 gave after the learned potential's quench.", "known_error": "It was about 4% under the measured density in 32 chalcogenide glasses and films.", "g_per_cm3": 5.59}, "thermal_conductivity": {"method": "Calculated by the harmonic theory of Allen and Feldman, in r²SCAN+rVV10 without spin, by our plane-wave PAW DFT code. That relaxed the cell's atoms again at its volume, to 0.003 eV/Å, and found its force constants by perturbation theory, at 300 eV and Γ. They were interpolated to 4×4×4 wavevectors. The long-ranged forces of the Born charges are left out in this cell, where the filled and empty levels at that k-point, which may be a defect's, lie within 0.5 eV, and the levels there are smeared by 0.05 eV. A mode's diffusivity sums its couplings to the others by the heat flux, and we gave that sum's delta function a Gaussian's standard deviation of 0.26 meV, which is four spacings of the lower half of the modes. The modes have Bose–Einstein statistics, and the structure is frozen at every temperature. Anharmonicity, the long free paths of sound waves, any electrons' heat and a film's interfaces are left out.", "known_error": "It usually reads low, and it failed its check on changes. For about 35 chalcogenide glasses and films at room temperature, it gave a median of about 0.75 of the measured value, and 0.6 to 1.15 for eight in ten. Most bulk selenides read about 0.7, as did Ge₂Sb₂Te₅, the best-measured film, while one laboratory's films and two Te-rich glasses mostly read high. It followed the changes among bulk Ge–Ga–Se glasses, but among like tellurides it did worse than assuming none. Other temperatures are unchecked, and many such glasses soften or crystallise below 600 K.", "at_300_k_w_per_m_k": 0.135, "along_x_y_and_z_at_300_k_w_per_m_k": [0.136, 0.128, 0.141], "by_temperature_w_per_m_k": {"100 K": 0.129, "150 K": 0.133, "200 K": 0.134, "250 K": 0.135, "300 K": 0.135, "400 K": 0.136, "500 K": 0.136, "600 K": 0.136}}, "run_times": ["r²SCAN+rVV10 relaxation, perturbation theory and Allen–Feldman sums in our DFT code (98 atoms): 3,129 s on 16 vCPUs (AMD EPYC)."]}